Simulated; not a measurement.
{"formula": "KNa2NiO2", "space_group": "I4/mmm", "property": "magnetic ground state among collinear orders", "method": {"name": "r²SCAN", "program": "dft", "known_error": "On insulators without a U in our tests, it told rightly whether a magnet has a net moment or is an antiferromagnet in 124 of 135, missed measured ordered moments by 0.4 μB on average, and gave an order to 9 of 22 that really have none. Its competing phases and elements may have used any of our builds. Put on one zero, their energies agreed within 0.13 meV per atom in nine of ten, but about one magnetic run in fifty ended in another state."}, "notes": ["The moments are spins alone, and a site's is that within a sphere whose radius is about 0.4 of its atom's shortest bond."], "caution": "Some of these results are doubtful; see the notes after them.", "values": {"magnetic_order": "antiferromagnetic", "kind_of_order_is_decided_in_this_method": false, "net_moment_μB_per_formula_unit": 0.0, "site_moments_μB": {"Ni": [0.8, -0.8], "O": [0.1, -0.1]}, "list_of_orders_from_another_structure_or_filling": [{"order": "the ground state's order (spins opposed in half of the Ni–Ni pairs at 4.61 Å and half at 5.59 Å)", "energy_meV_per_magnetic_atom": -174}, {"order": "spins opposed in all of the Ni–Ni pairs at 4.61 Å and half at 5.59 Å", "energy_meV_per_magnetic_atom": -171}, {"order": "parallel spins", "energy_meV_per_magnetic_atom": 0}, {"order": "spins opposed in none of the Ni–Ni pairs at 4.61 Å and all at 5.59 Å", "energy_meV_per_magnetic_atom": 36}]}, "structure": {"cell": {"a": 4.621, "c": 9.083}, "sites": [["K", "2a", 0, 0, 0], ["Na", "4d", 0, 0.5, 0.25], ["Ni", "2b", 0, 0, 0.5], ["O", "4e", 0, 0, 0.3069]], "relaxed_in": "r²SCAN", "starting_structure": "a calculated one from the Materials Cloud three-dimensional crystals database, as copied in the data set Massive Atomic Diversity"}, "ground_state": {"method": "r²SCAN", "program": "dft", "energy_above_hull_meV_per_atom": 18}, "notes_on_the_results": {"notes": ["By their coarse meshes of k-points, the list's energies can be several meV off.", "The magnetic order is undecided, since the lowest states are too close to rank with confidence. One of them has a net moment of 1.0 μB per formula unit, and the values are for another. Spins are opposed in half of the Ni–Ni pairs at 4.62 Å and in half at 5.59 Å. The spins form alternating (101) layers, 4.1 Å apart.", "This is the lowest state found from five collinear starts. The list's distances and energies, per Ni, are from rougher runs with fewer k-points, on the structure to which parallel spins first relaxed. With the two compared states relaxed and with the full k-points, this state lies 0.2 meV per Ni below parallel spins. The gap depends on the order: in r²SCAN and on the same k-points, another state, with a net moment of 1.0 μB per formula unit, has a gap that is 0.10 eV narrower. The list leaves out the state without moments, which lies at +316. In the list, the states at 0 and +36 are metals.", "Parallel spins gain 178 meV per Ni by a distortion that changes the crystal's symmetry, to which an opposed order led, and the comparison allows for that.", "In its magnetic order, a distortion shifts atoms by up to 0.03 Å, which is averaged out in the structure that is given.", "The list is from before parallel spins gained 178 meV per Ni, so its differences hold much of that gain, and aren't couplings of the spins.", "Without a U, the gap in r²SCAN of a compound with moments on an open d shell can be several times too narrow."]}}